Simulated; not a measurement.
{"formula": "NiAu2GaO4", "space_group": "P-3m1", "property": "magnetic ordering temperature, exchange couplings and magnons", "method": {"name": "r²SCAN linear response, with a classical Monte Carlo", "program": "The DFT code and UppASD 6.0.2"}, "notes": ["The spins are turned slightly, with all the electrons free to relax, and the energy is mapped on E = −Σ J e·e over pairs of unit vectors, so a positive J favours parallel spins.", "The response leaves out the U with which the crystal was relaxed.", "The Curie–Weiss temperature is much rougher than an ordering temperature, and can have the wrong sign where couplings compete.", "A coupling's neighbours are the number of such pairs that an atom of its first site has, on average.", "The values leave out spin–orbit coupling.", "The remaining notes are on the crystal's structure and ground state.", "r²SCAN+U can choose the wrong magnetic order, or give one to a crystal that really has none."], "caution": "Some of these results are doubtful; see the notes after them.", "structure": {"cell": {"a": 2.99, "c": 12.189}, "sites": [["Ni", "1a", 0, 0, 0], ["Au", "2d", "1/3", "2/3", 0.2463], ["Ga", "1b", 0, 0, 0.5], ["O", "2d", "1/3", "2/3", 0.0827], ["O", "2d", "1/3", "2/3", 0.4184]], "relaxed_in": "r²SCAN+U (U = 2.4 eV on Ni)", "starting_structure": "a calculated one from the Open Quantum Materials Database"}, "values": {"neel_temperature_K": 74, "mean_field_temperature_K": 125, "curie_weiss_temperature_K": 114, "model_keeps_the_order": true, "magnon_bandwidth_meV": 136, "fastest_magnon_speed_km_per_s": 28, "mean_spins_with_what_they_induce_μB": {"Ni": 1.1}, "chief_couplings": [{"pair": "Ni–Ni", "distance_Å": 2.99, "neighbours": 4, "spins": "opposed", "J_meV": -4.82}, {"pair": "Ni–Ni", "distance_Å": 2.99, "neighbours": 2, "spins": "parallel", "J_meV": 4.03}, {"pair": "Ni–Ni", "distance_Å": 5.18, "neighbours": 2, "spins": "parallel", "J_meV": 0.62}, {"pair": "Ni–Ni", "distance_Å": 5.18, "neighbours": 4, "spins": "opposed", "J_meV": 0.3}, {"pair": "Ni–Ni", "distance_Å": 5.98, "neighbours": 2, "spins": "parallel", "J_meV": 6.63}, {"pair": "Ni–Ni", "distance_Å": 5.98, "neighbours": 4, "spins": "parallel", "J_meV": 4.01}, {"pair": "Ni–Ni", "distance_Å": 7.91, "neighbours": 8, "spins": "half opposed", "J_meV": 0.39}, {"pair": "Ni–Ni", "distance_Å": 7.91, "neighbours": 4, "spins": "opposed", "J_meV": 0.15}, {"pair": "Ni–Ni", "distance_Å": 8.97, "neighbours": 2, "spins": "parallel", "J_meV": -1.16}, {"pair": "Ni–Ni", "distance_Å": 8.97, "neighbours": 4, "spins": "opposed", "J_meV": 0.42}, {"pair": "Ni–Ni", "distance_Å": 10.36, "neighbours": 4, "spins": "parallel", "J_meV": 0.38}, {"pair": "Ni–Ni", "distance_Å": 10.36, "neighbours": 2, "spins": "parallel", "J_meV": 0.07}, {"pair": "Ni–Ni", "distance_Å": 13.24, "neighbours": 12, "spins": "33% opposed", "J_meV": 0.0}]}, "ground_state": {"method": "r²SCAN+U", "program": "dft", "energy_above_hull_meV_per_atom": 3, "magnetic_order": "antiferromagnetic"}, "notes_on_the_results": {"notes": ["An oxide or a halide without a gap is often a false metal, whose couplings can be far from the real crystal's.", "In this calculation it is a metal.", "All of one atom's couplings add up to: Ni +55.7 meV. In such a sum each counts as positive where it favours this order. The model fades them out between 12 and 24 Å, and each sum is of the faded ones, though the chief couplings are given whole. Pairs that the crystal's symmetry relates have different couplings in this order, which no Heisenberg model on a rigid lattice would give. One cause may be that the order strains the cell, so that the pairs' lengths differ from those listed by up to 0.05 Å. The couplings are therefore averaged for all but the magnons, and then add up to: Ni +32.4 meV. In the model, parallel spins lie 1.5 meV per spin above this order, with the structure held.", "In the model this order is stable against every small turn, so no spiral, canting or other order lies lower.", "In one direction its order has next to no stiffness, since its layers or chains are hardly coupled or since couplings cancel, and a lone layer or chain of such spins never quite orders. So the Monte Carlo's figure is only an estimate: the temperature at which the order spreads across the finite sample that was simulated, or across one of its layers. Whether and where the real crystal orders would depend on its anisotropy and on quantum fluctuations, which are left out.", "The magnons are from linear spin-wave theory without anisotropy. The long waves' speed in the slowest direction couldn't be settled. The higher magnons would be broadened by the electrons' spin flips. The model holds these small moments at a fixed size, so its magnons may be far off.", "The response is on a k-mesh of 784 points, with a smearing of 0.1 eV.", "Moments this small change their size as they turn, which the model leaves out, so the temperatures may be wrong by a factor of two or more.", "A metal's distant couplings converge slowly. In our test on 142 metals of up to 16 atoms, by the force theorem, a k-mesh 1.5 times as fine, with the couplings faded out by 36 Å, changed the mean-field temperature by a median 1%. It changed those stiffnesses and magnon speeds that we would give as values by a median 3%, and one in ten by over 14%, and it reversed the order's stability against small turns in 9 of the metals.", "The remaining notes are on the crystal's structure and ground state.", "In its magnetic order, a distortion strains the crystal by up to 0.7% and shifts atoms by up to 0.03 Å, which is averaged out in the structure that is given.", "The crystal comes out as a metal with its U, which suits insulators: a U favours moments, and an order of charges or orbitals that would open a gap can be missed."]}, "run_times": {"this_property": ["r²SCAN single point (16 atoms, 100 k-points, spin-polarised, light settings): 22 s on 16 vCPUs (Intel Xeon).", "r²SCAN single point with exchange couplings (16 atoms, 784 k-points, spin-polarised): 6.7 min on 16 vCPUs (Intel Xeon).", "UppASD, classical Heisenberg Monte Carlo temperature scan with the model's ground state and spin waves (2 spins and 570 couplings per cell, supercells of some thousands of spins): 5.8 min on 2 vCPUs (AMD EPYC).", "Together these used 2.1 vCPU-hours."]}}